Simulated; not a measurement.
{"step": "Al(C2H5)I2* → AlI2* + C2H5*", "face": "θ-CuAl₂(101)", "about": "Part of a network of reactions for the thermal atomic layer deposition of CuAl2 on itself. The slab was cut from the crystal at rev-vdW-DF2's lattice (a = 6.044, c = 4.870 Å), and is 6.3 Å thick, with its lowest 42% of atoms held and Al and Cu outermost. In rev-vdW-DF2 its surface energy is 20% above that of the lowest face that was tried, (001), at chemical potentials midway between those of the film's equilibria with its two neighbouring solids. In rev-vdW-DF2's tests of this slab with Cl, CO and an adatom, a finer k-mesh than the energies' moved an energy of adsorption by up to 0.03 eV (2.5%), a wider cell (where the site was the same) by 0.01 eV (1.1%), and more held layers by 0.11 eV (10.4%), where the percentages are of those energies' mean size. By rev-vdW-DF2's static energies this ending would take up more Al even at the film's Al-poor limit, so a lone fragment here binds to a face that would probably be partly covered. The film is taken to be this form of the crystal, though it may grow in another, or be amorphous.", "method": "Plane-wave PAW DFT in our DFT code. rev-vdW-DF2 made the structures and vibrations, from starts that learned potentials proposed, and r²SCAN+rVV10, optB88-vdW and RPBE are single points on those structures. optB88-vdW is close kin to rev-vdW-DF2, so their agreement shows little, and RPBE has no dispersion, so it binds large fragments too weakly. A star marks what is adsorbed. Each fragment is alone in its cell on a clean face, where a film that grows is crowded and rough. Energies are electronic, with no zero-point energy unless they say so. The slab is Al48Cu24, with its lowest 30 atoms held, in a cell of 1.41 nm² by 25 Å, with a dipole correction. Its k-mesh is 2×2 shifted for structures and 3×3 shifted for energies, which are extrapolated from a Gaussian smearing of 0.2 eV. Each energy had a search for lower electronic states. rev-vdW-DF2's also tested for a magnet, and the other methods have spin only where it found one. Wavenumbers are with the slab held still, so by the reduced mass the stretch of a bond to one of its atoms is too low, by up to about half where that atom is much the lighter. Reactants and products are each at their lowest found, and apart, from runs that aren't among those timed here. Free molecules and solids were relaxed in rev-vdW-DF2 too, in cells and meshes of their own, and each method has one cutoff for them and the slab. Atoms count as bonded within 1.22 times the sum of their covalent radii plus 0.1 Å, and hollows of different stacking aren't told apart.", "search": "The learned potential PET-MAD began 18 scans and 40 guesses with the bonds half made, and refined the lowest, which it also tried at 24 other places. Another learned potential climbed from 32 copies of the lowest tops. DFT tried 3 of the lowest paths, and a lower one may exist. Moves between sites and conformers are taken to be faster than the step. One calculator jumped between all these structures, which is the likely cause of any warning on its trajectory's energy.", "known_errors": ["Against 15 barriers of small molecules on Ru, Rh, Ir and NiAl, derived from measurements (three are those of functionals that match molecular beams, one of them RPBE), the mean absolute error was 0.41 eV (46% of the mean size) in rev-vdW-DF2, 0.50 (55%) in r²SCAN+rVV10, 0.35 (39%) in optB88-vdW and 0.16 (18%) in RPBE. On average rev-vdW-DF2 put the 7 from the gas 0.56 eV (77%) too low, the 5 splittings on the surface 0.29 eV (31%) too low and the 3 recombinations 0.28 eV (22%) too high. In rev-vdW-DF2, 29 differences between them of over 0.2 eV (0.87 on average) were 58% off, and 86% had the right sign. So rev-vdW-DF2 missed our pass mark (0.2 eV and 25%, with differences under 50% off and 85% right in sign). RPBE met it. Trends between faces are barely tested. No measured case had a halogen, a precursor or a large ligand, or was on Mo or a silicide.", "In all 26 whole reactions that were checked against tabulated enthalpies (of metal halides, carbonyls and RuO₄), all four methods put the way from the gaseous precursor to the film too far uphill, by a mean 1.6 to 1.9 eV a molecule (47% to 57% of the mean size). Their spread doesn't show this error, and how it's shared among the steps is unknown.", "A random 162 steps were searched again on PET-MAD alone, about three times as hard and from another seed. In rev-vdW-DF2 its top was over 0.1 eV lower (about 14% of a typical barrier) in 24, and that much higher in 11. Only 10 of the lower ones were converged saddles that lead to the products, and those were at most 0.5 eV lower.", "As a test of the program alone, VASP made r²SCAN+rVV10 single points on the same structures for 1099 steps of smaller fragments without spin. Its barriers differed from our DFT code's by a mean 0.004 eV (0.6% of their mean size), and by at most 0.03."], "outcome": "The top is a saddle that was converged on DFT's forces, with a negative curvature along its mode. DFT relaxations from its two sides gave the structures before and after it. Those could stop at 0.05 eV/Å, so either may be a shelf and no true minimum.", "top_above_the_reactants_eV": {"rev-vdW-DF2": 0.64, "r²SCAN+rVV10": 0.66, "optB88-vdW": 0.64, "RPBE": 0.77, "range": "0.13 eV, 19% of their mean size (0.02 eV without RPBE)"}, "top_above_the_free_molecule_eV": {"rev-vdW-DF2": -1.2, "r²SCAN+rVV10": -1.42, "optB88-vdW": -1.23, "RPBE": 0.0, "range": "1.42 eV, 148% of their mean size (0.22 eV without RPBE)", "signs": "too near zero to tell"}, "reaction_energy_eV": {"rev-vdW-DF2": 0.31, "r²SCAN+rVV10": 0.27, "optB88-vdW": 0.31, "RPBE": 0.2, "range": "0.11 eV, 40% of their mean size (0.04 eV without RPBE)", "signs": "agree"}, "rates": {"about": "By transition-state theory, at kT/h over the highest in free energy of the top and the two sides, with no tunnelling, diffusion or count of equivalent paths. Where two fragments meet, a constant is per site, and is to be multiplied by both coverages. The adsorbate's atoms vibrate harmonically on a rigid slab, with imaginary modes and those under 50 cm⁻¹ raised to that, which understates the entropy of what is loosely bound.", "°C": [200, 300, 400], "forward": {"rev-vdW-DF2_zero_point_change_to_the_top_eV": -0.03, "rev-vdW-DF2_prefactor_over_the_top_at_300_°C_per_s": "5.8e+11", "log10_rate_constant_per_s": {"rev-vdW-DF2": [5.2, 6.3, 7.1], "r²SCAN+rVV10": [5.0, 6.2, 7.0], "optB88-vdW": [5.2, 6.3, 7.1], "RPBE": [3.9, 5.3, 6.2], "range": [1.3, 1.0, 0.9], "range_without_RPBE": [0.2, 0.1, 0.1]}}, "backward": {"rev-vdW-DF2_zero_point_change_to_the_top_eV": -0.02, "rev-vdW-DF2_prefactor_over_the_top_at_300_°C_per_s": "7.8e+11", "log10_rate_constant_per_s": {"rev-vdW-DF2": [8.5, 9.1, 9.5], "r²SCAN+rVV10": [7.9, 8.6, 9.1], "optB88-vdW": [8.5, 9.1, 9.5], "RPBE": [6.1, 7.1, 7.8], "range": [2.4, 2.0, 1.7], "range_without_RPBE": [0.6, 0.5, 0.4]}}, "from_the_gas": {"about": "Of an ideal gas that is trapped at every collision, and then either leaves or takes this step, on 15 sites a nm².", "collisions_per_site_and_s_at_10_Pa": [4600.0, 4200.0, 3800.0], "log10_chance_per_collision": {"rev-vdW-DF2": [0.0, 0.0, 0.0], "r²SCAN+rVV10": [0.0, 0.0, 0.0], "optB88-vdW": [0.0, 0.0, 0.0], "RPBE": [-6.1, -6.0, -5.8], "range": [6.1, 6.0, 5.8], "range_without_RPBE": [0.0, 0.0, 0.0]}}}, "in_rev-vdW-DF2": {"apart": {"Al(C2H5)I2*": "Al to 1 Al and 1 Cu; I to 1 Al (×2)", "AlI2*": "Al to 1 Al and 1 Cu; I to 1 Al", "C2H5*": "C to 1 Al"}, "along_the_path": {"before": {"eV_against_the_top_on_the_structures_mesh": -0.51, "parting_Al1–C2_Å": 1.98, "bonded": "Al to 1 Al and 1 Cu; I to 1 Al (×2)"}, "top": {"eV_against_the_top_on_the_structures_mesh": 0.0, "parting_Al1–C2_Å": 2.12, "bonded": "Al to 1 Al and 1 Cu; C to 1 Al"}, "after": {"eV_against_the_top_on_the_structures_mesh": -0.41, "parting_Al1–C2_Å": 3.97, "bonded": "Al to 1 Al and 1 Cu; C to 1 Al; I to 1 Al"}}, "at_the_top": {"bonds_to_the_slab_Å": {"Al1–Cu(s)": [2.39], "Al1–Al(s)": [2.69], "C2–Al(s)": [2.34]}, "own_bonds_Å": {"Al1–C2": 2.12, "C2–C5": 1.54, "Al1–I9": 2.55, "Al1–I10": 2.6}, "bader_charge_e": -0.19, "bader_charges_e": {"Al1": 2.01, "C2": -0.85, "C5": 0.02, "I9": -0.7, "I10": -0.69}, "work_function_eV": {"clean": 4.6, "with_it": 4.76}, "d_band_centre_of_the_bonded_atoms_when_clean_eV": -3.3, "largest_move_of_a_slab_atom_Å": 0.11, "wavenumbers_cm-1": "28i 11 23 38 41 77 80 98 128 139 177 232 312 333 424 437 853 937 976 1155 1174 1352 1367 1431 1437 2807 2866 2903 2969 3015", "structure_Å": "Al1 0.00 0.00 1.90; C2 1.43 -1.52 2.28; H3 1.39 -2.55 1.88; H4 0.86 -1.68 3.22; C5 2.88 -1.12 2.62; H6 2.89 -0.24 3.27; H7 3.42 -1.94 3.12; H8 3.46 -0.85 1.72; I9 0.76 2.04 3.23; I10 -2.23 -1.03 2.75; Cu(s) -0.34 0.45 -0.42; Al(s) 1.26 -1.36 -0.04"}}, "notes": ["No barrier was sought between the gas and its adsorbed state."], "run_times": ["a search for a fragment's poses with the learned potential PET-MAD (82 atoms): 703 s on 16 vCPUs (AMD EPYC).", "a search for a step's saddles with the learned potential PET-MAD (82 atoms): 1,715 s on 16 vCPUs (Intel Xeon).", "rev-vdW-DF2 search for a saddle and its ends in our DFT code, with the learned potential PET-MAD choosing the steps, 2 runs (82 atoms): 471 to 721 s each on 16 vCPUs (AMD EPYC).", "rev-vdW-DF2 relaxation of a slab in our DFT code (72 atoms): 53 s on 16 vCPUs (Intel Xeon).", "rev-vdW-DF2 single point on a slab in our DFT code, with a search for lower electronic states, 3 runs (72 to 82 atoms): 18 to 295 s each on 16 vCPUs (AMD EPYC, Intel Xeon).", "r²SCAN+rVV10 single point on a slab in our DFT code, with a search for lower electronic states, 2 runs (72 to 82 atoms): 149 to 322 s each on 16 vCPUs (Intel Xeon).", "optB88-vdW single point on a slab in our DFT code, with a search for lower electronic states, 2 runs (72 to 82 atoms): 32 to 56 s each on 16 vCPUs (AMD EPYC, Intel Xeon).", "RPBE single point on a slab in our DFT code, with a search for lower electronic states, 2 runs (72 to 82 atoms): 27 to 61 s each on 16 vCPUs (AMD EPYC, Intel Xeon).", "searches for saddles and their ends with a learned potential, and not DFT (82 atoms): 8 s on one shared H100.", "rev-vdW-DF2 force constants of an adsorbate by finite differences in our DFT code, 2 runs (82 atoms): 405 to 589 s each on 16 vCPUs (AMD EPYC, Intel Xeon)."]}